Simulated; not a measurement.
{"material": "amorphous Si₅₈Ca₁₆Ti₁₅B₁₁ oxide", "nominal_atomic_percent": {"B": 3.95, "Ca": 5.75, "O": 64.09, "Si": 20.83, "Ti": 5.39}, "how_its_cells_were_made": "The learned potential PET-MAD-S 1.6 cooled 6 melts of about 101 atoms (starting temperature 4100 to 4300 K) at 110 to 120 K/ps, with its pressure corrected to DFT's, to 45% of their starting temperature, and then to 300 K in a few ps. VASP, in r²SCAN+rVV10 without spin, then relaxed each glass's atoms and volume at 0 K. Springs kept the hot anions from pairing. So fast a quench leaves more disorder than a real glass has, and the composition may really crystallise or unmix.", "cell": "Number 6 of 6. One cell's values scatter about the glass's.", "atoms_in_the_cell": {"B": 4, "Ca": 6, "O": 64, "Si": 21, "Ti": 5}, "structure": {"method": "A learned potential's quench, last relaxed in r²SCAN+rVV10 by our DFT code.", "cubic_cell_side_angstrom": 11.168, "positions_angstrom": {"B": [[4.55, 1.86, 7.84], [5.57, 3.4, 3.29], [3.16, 10.93, 10.96], [8.42, 5.58, 6.59]], "Ca": [[5.57, 4.74, 6.38], [0.36, 4.82, 10.58], [10.09, 2.13, 1.12], [6.25, 1.54, 5.24], [6.39, 10.77, 0.89], [0.71, 2.12, 8.89]], "O": [[10.13, 4.37, 1.18], [2.74, 3.76, 3.72], [4.25, 10.17, 10.57], [5.17, 5.28, 10.99], [0.24, 7.12, 4.88], [9.79, 5.35, 3.75], [5.14, 2.05, 3.16], [7.44, 6.37, 5.98], [4.12, 7.41, 9.81], [3.47, 2.48, 8.47], [8.12, 7.87, 3.74], [8.73, 9.13, 1.42], [1.77, 4.37, 8.93], [10.15, 3.82, 9.13], [2.27, 8.32, 6.12], [4.52, 10.66, 2.36], [9.73, 5.8, 6.37], [5.71, 2.69, 11.16], [2.6, 6.12, 4.66], [0.95, 5.37, 2.55], [11.14, 8.75, 7.23], [6.64, 0.64, 9.83], [8.69, 0.82, 5.29], [4.36, 5.08, 8.47], [5.36, 2.57, 7.03], [6.29, 8.76, 5.39], [6.37, 9.48, 8.68], [2.18, 8.26, 3.36], [0.09, 0.08, 9.63], [3.38, 6.07, 2.25], [1.86, 10.76, 6.87], [6.06, 3.74, 4.48], [8.0, 4.55, 7.4], [2.46, 1.48, 2.11], [10.75, 8.59, 10.91], [4.77, 8.07, 3.34], [7.03, 10.19, 3.07], [0.08, 0.13, 5.12], [6.44, 6.54, 8.98], [8.84, 8.37, 8.59], [7.63, 3.09, 9.48], [3.56, 8.27, 1.0], [3.1, 4.15, 6.53], [8.43, 7.26, 10.85], [1.92, 9.06, 8.83], [5.52, 4.19, 2.17], [2.47, 1.36, 4.81], [3.35, 3.56, 0.67], [10.22, 6.94, 1.67], [2.02, 10.34, 0.22], [8.84, 8.64, 6.04], [1.06, 2.12, 6.62], [10.11, 1.58, 3.17], [4.68, 11.05, 4.82], [1.01, 2.58, 0.04], [6.11, 8.56, 11.14], [9.6, 10.13, 3.65], [7.98, 1.5, 0.58], [7.1, 0.41, 7.21], [0.52, 4.44, 5.31], [4.7, 0.5, 8.08], [9.11, 2.13, 7.51], [3.28, 1.11, 10.86], [9.55, 10.71, 7.52]], "Si": [[8.66, 0.71, 6.92], [4.5, 8.57, 10.89], [8.41, 9.29, 3.0], [3.47, 7.7, 2.48], [10.68, 5.68, 5.07], [2.46, 2.18, 0.64], [9.94, 0.45, 4.21], [8.79, 3.46, 8.42], [1.38, 0.72, 5.84], [2.41, 5.26, 3.25], [1.81, 7.53, 4.78], [7.07, 2.05, 10.57], [5.01, 6.07, 9.6], [10.49, 5.46, 2.28], [3.1, 4.06, 8.18], [7.63, 7.89, 5.3], [9.55, 7.95, 0.6], [4.93, 3.93, 0.68], [6.15, 11.04, 8.46], [1.53, 9.21, 7.28], [9.59, 9.09, 7.38]], "Ti": [[1.95, 3.34, 5.37], [0.79, 9.78, 10.16], [5.43, 9.66, 3.97], [3.76, 0.85, 3.26], [7.3, 8.03, 9.6]]}}, "density": {"method": "The volume that VASP's r²SCAN+rVV10 gave after the learned potential's quench.", "known_error": "It was 4% from the measured density (root mean square) in 45 oxide glasses and dense films.", "g_per_cm3": 2.55}, "thermal_conductivity": {"method": "Calculated by the harmonic theory of Allen and Feldman, in r²SCAN+rVV10 without spin, by our plane-wave PAW DFT code. That relaxed the cell's atoms again at its volume, to 0.003 eV/Å, and found its force constants by perturbation theory, at 500 eV and Γ. They were interpolated to 4×4×4 wavevectors, with the long-ranged forces of the Born charges. A mode's diffusivity sums its couplings to the others by the heat flux, and we gave that sum's delta function a Gaussian's standard deviation of 1.4 meV, which is four spacings of the lower half of the modes. The modes have Bose–Einstein statistics, and the structure is frozen at every temperature. Anharmonicity, the long free paths of sound waves, any electrons' heat and a film's interfaces are left out.", "known_error": "It usually reads low, and it failed its check on films. For about 55 bulk oxide glasses at room temperature, it gave a median 0.8 of the measured value, and 0.65 to 1.1 for eight in ten. About a quarter of those were measured as diffusivities, which we multiplied by our own heat capacities. For 19 oxide and nitride films the median was 0.8 too, but that range was 0.5 to 1.6, and it predicted the changes between one laboratory's films no better than assuming none. In–Zn and In–Ga–Zn oxides read 0.45 to 0.75, and no oxide of Hf or Zr could be checked. Other temperatures are nearly unchecked, and the cold values can be much lower still, as Si₃N₄'s was at 100 K.", "at_300_k_w_per_m_k": 0.78, "along_x_y_and_z_at_300_k_w_per_m_k": [0.684, 0.816, 0.839], "by_temperature_w_per_m_k": {"100 K": 0.423, "150 K": 0.567, "200 K": 0.662, "250 K": 0.729, "300 K": 0.78, "400 K": 0.849, "500 K": 0.893, "600 K": 0.922}}, "dielectric_response": {"method": "Perturbation theory in r²SCAN+rVV10 by our DFT code, on a shifted 2×2×2 mesh, with the ions' part from the harmonic modes at Γ. One soft mode can dominate that part in a cell.", "known_error": "These weren't themselves checked against measurements. In 356 oxide cells both constants were a median 2% above those of a method in VASP, whose static constant erred by about 25% against measured oxides. That one was 1.6 to 1.8 times too high for five of nine films with much La or Zr, and only 0.4 to 0.6 of the four highest measured constants, those of Nb₂O₅, SrTa₂O₆, LaLuO₃ and a bismuth borate.", "electronic_dielectric_constant": 2.59, "static_dielectric_constant": 6.57, "mean_born_charges_e": {"B": 2.24, "Ca": 2.37, "O": -1.76, "Si": 3.33, "Ti": 3.85}}, "run_times": ["r²SCAN+rVV10 relaxation, perturbation theory with a field and Allen–Feldman sums in our DFT code (100 atoms): 457 s on 16 vCPUs (AMD EPYC)."]}